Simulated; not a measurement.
{"formula": "Bi2O2(SeO3)", "space_group": "Aem2", "property": "relaxed structure and ground state", "method": {"name": "PBE", "program": "dft", "in_general": "The crystal is relaxed with density functional theory in a plane-wave PAW code, using PBE, a GGA functional, with spin. DFT starts from a learned potential's guess (PET-MAD or PET-OMat) where that lies near the starting structure, and from the starting structure too where the guess goes far. A few collinear magnetic orders are tried wherever a moment survives, and the relaxation keeps the starting symmetry unless such an order lowers it. All this is at 0 K, for perfectly ordered crystals, without zero-point energy, spin–orbit coupling, a Hubbard U or long-range dispersion forces.", "caveats": ["Spin–orbit coupling, which is left out, may narrow this gap. In our tests on 266 insulators with bismuth, pooled over methods from PBE and r²SCAN to hybrids and G₀W₀, it took 0.45 eV off the gap in the median, and up to 1.7."]}, "values": {"volume_Å3_per_atom": 17.02, "density_g_per_cm3": 7.04, "formation_energy_eV_per_atom": -1.121, "band_gap_eV": 2.92, "least_direct_gap_eV": 3.04, "magnetic_order": "none"}, "structure": {"cell": {"a": 11.691, "b": 16.716, "c": 5.572}, "sites": [["Bi", "4c", 0.1166, 0.25, 0], ["Bi", "4c", 0.3692, 0.25, 0.4675], ["Bi", "8d", 0.1078, 0.0849, 0.4602], ["Se", "8d", 0.3554, 0.0905, 0.9635], ["O", "4a", 0, 0, 0.2481], ["O", "4c", 0.1993, 0.25, 0.3589], ["O", "8d", 0.0116, 0.1612, 0.1917], ["O", "8d", 0.2365, 0.0528, 0.1028], ["O", "8d", 0.2898, 0.1574, 0.7653], ["O", "8d", 0.4183, 0.1521, 0.1761]], "relaxed_in": "PBE", "starting_structure": "a measured one from the Crystallography Open Database", "before_relaxation": {"space_group": "Aem2", "cell": {"a": 11.425, "b": 16.244, "c": 5.487}, "sites": [["Bi", "4c", 0.1211, 0.25, 0], ["Bi", "4c", 0.3767, 0.25, 0.4642], ["Bi", "8d", 0.1106, 0.0854, 0.4611], ["Se", "8d", 0.3582, 0.0867, 0.9544], ["O", "4a", 0, 0, 0.2511], ["O", "4c", 0.2027, 0.25, 0.3631], ["O", "8d", 0.0123, 0.1619, 0.1891], ["O", "8d", 0.2312, 0.0565, 0.0801], ["O", "8d", 0.3046, 0.155, 0.7471], ["O", "8d", 0.4191, 0.1487, 0.1661]]}}, "measured": ["Measured at an unlisted temperature: a = 11.425 Å, b = 16.244 Å and c = 5.487 Å (Rademacher et al., Zeitschrift für Kristallographie - New Crystal Structures 216, 29, 2001; COD 8100904). The relaxed volume is 6.9% larger. In the measured cell, the relaxed fractional coordinates put every atom within 0.19 Å of its measured place."], "notes_on_the_results": {"notes": ["Relaxed Bi₂O₂(SeO₃): space group Aem2, 32 atoms in the primitive cell, 17.02 Å³ per atom, 7.04 g/cm³", "Neighbours: Bi1 has 7 O (3 at 2.20 to 2.22 and 4 at 2.72 to 2.86 Å) [BiO₃ trigonal pyramid]. Bi2 has 5 O (1 at 2.08, 2 at 2.38 and 2 at 2.45 Å). Bi3 has 8 O (5 at 2.24 to 2.55 and 3 at 2.86 to 3.01 Å). Se has 3 O (1 at 1.71, 1 at 1.73 and 1 at 1.75 Å) [SeO₃ trigonal pyramid]. O1 has 4 Bi (2 at 2.24 and 2 at 2.49 Å). O2 has 4 Bi (1 at 2.08, 1 at 2.22 and 2 at 3.01 Å, the nearest two 133° apart). O3 has 4 Bi (3 at 2.20 to 2.29 and 1 at 2.72 Å). O4 has 1 Se at 1.71 Å and 2 Bi at 2.55 and 2.86 Å. O5 has 1 Se at 1.75 Å and 3 Bi (1 at 2.45, 1 at 2.86 and 1 at 2.98 Å). O6 has 1 Se at 1.73 Å and 1 Bi at 2.38 Å (Se–O–Bi 141°). The shortest Bi–Bi distance is 3.76 Å.", "The strongest bonds, judged by their lengths, form layers, and the shortest contact between those is Bi–O at 3.19 Å.", "Formation energy: −1.121 eV per atom, from rhombohedral Bi (space group R-3m), trigonal Se (space group P3_121) and O₂ molecules.", "Magnetism: no moments survive from a start with parallel spins.", "Band gap (PBE): 2.92 eV, indirect, from the zone-boundary point k = (0.5, 1, 0) to the zone-boundary point k = (0.5, 0, 0). The least direct gap is 3.04 eV, at the zone-boundary point k = (0.5, 0, 0). Spin–orbit coupling, which is left out, may narrow this gap. In our tests on 266 insulators with bismuth, pooled over methods from PBE and r²SCAN to hybrids and G₀W₀, it took 0.45 eV off the gap in the median, and up to 1.7. Here k is in the reciprocal axes of the conventional cell."]}, "run_times": {"this_calculation": ["The learned potential PET-MAD, first guess at the structure, which DFT may not use (32 atoms): 16 s on 4 vCPUs (AMD EPYC).", "PBE single point (32 atoms, 16 k-points, spin-polarised): 47 s on 4 vCPUs (AMD EPYC).", "PBE relaxation (32 atoms, 16 k-points, 11 steps): 1.7 min on 4 vCPUs (AMD EPYC).", "PBE relaxation (32 atoms, 80 k-points, 2 steps): 14 s on 16 vCPUs (AMD EPYC).", "PBE single point with band energies (32 atoms, 16 k-points, bands at 28 k-points): 15 s on 16 vCPUs (AMD EPYC).", "PBE single point with band energies (32 atoms, 16 k-points, bands at 13 k-points): 31 s on 4 vCPUs (AMD EPYC).", "Together these used 21 vCPU-minutes."]}}